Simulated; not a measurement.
{"formula": "Sc2V3Ge4", "space_group": "P2_1/c", "property": "Bader charges", "method": {"name": "r²SCAN, with Bader's analysis of the density", "program": "our DFT code", "known_error": "In our tests on over 100 crystals, our DFT code's and VASP's mean charges of an element differed by 0.01 e in the median, and by about 0.3 e at most, in perchlorates, where our DFT code's match a calculation with all the electrons."}, "notes": ["Sites are numbered by element in the order of the structure's list, and are given only where an element's atoms differ by 0.05 e or more.", "A Bader charge is not an oxidation state: in a salt it's usually smaller, and in an alloy it also counts how the atoms share the space.", "Our own script averages the atoms' charges, and gives any maximum of the density on a bond between two like atoms of a non-metal or metalloid to those atoms.", "Electrons between the atoms, as in an electride, count as an atom's unless the density has a maximum there."], "caution": "The crystal's structure or ground state is in some doubt; see the notes after the results.", "structure": {"cell": {"a": 6.785, "b": 6.791, "c": 6.643, "beta": 109.79}, "sites": [["Sc", "4e", 0.3129, 0.172, 0.4441], ["V", "2a", 0, 0, 0], ["V", "4e", 0.2455, 0.6718, 0.2536], ["Ge", "4e", 0.0063, 0.1341, 0.6353], ["Ge", "4e", 0.4162, 0.54, 0.6468]], "relaxed_in": "r²SCAN", "starting_structure": "a calculated one from the Alexandria database"}, "values": {"mean_charges_e": {"Sc": 1.5, "V": 0.84, "Ge": -1.38}, "charges_of_unlike_sites_e": {"Ge1": -1.33, "Ge2": -1.43}, "mean_basin_volumes_Å3": {"Sc": 11.1, "V": 11.8, "Ge": 21.6}}, "ground_state": {"method": "r²SCAN", "program": "our DFT code", "energy_above_hull_meV_per_atom": 0, "magnetic_order": "antiferromagnetic"}, "notes_on_the_results": {"notes": ["The remaining notes are on the crystal's structure and ground state.", "Only some starts reach its moments, and DFT often gives such a metal moments that the real one lacks, so this one's may not be real."]}, "run_times": {"this_property": ["Our DFT code, r²SCAN single point with Bader charges (36 atoms, 160 k-points, spin-polarised): 4.7 min on 16 vCPUs (Intel Xeon)."]}}